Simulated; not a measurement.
{"step": "H in the O vacancy → the vacancy + H on a nearby anion, in a cell of charge +1", "site": "a vacancy of O", "place": "1.1 Å into the amorphous Al₂O₃ from interface 2, the N face, (000-1), of GaN under Al₂O₃", "stack": "Al₂O₃ on GaN(0001)", "series": ["the reactions of one O vacancy (at O187, a vacancy of O) in a stack of Al₂O₃ on GaN(0001), by the reagent", "the step H in the O vacancy → the vacancy + H on a nearby anion, in a cell of charge +1, at the O vacancy of amorphous Al₂O₃ in a stack of Al₂O₃ on GaN(0001), by its depth at interface 2, the N face, (000-1), of GaN under Al₂O₃", "H in the O vacancy → the vacancy + H on a nearby anion, in a cell of charge +1, at the vacancy that O187 leaves in a stack of Al₂O₃ on Al₀.₂₅Ga₀.₇₅N(0001), and in stacks of the same bonding, by the channel's share of Al"], "model": "The clean cell has 285 atoms and is 11.5 × 11.5 Å in the plane. It repeats 13 Å of GaN and 11 Å of amorphous Al₂O₃, with no vacuum. The cell is a periodic stack of 13 Å of GaN(0001), at its own r²SCAN lattice in the plane, and 11 Å of amorphous Al₂O₃, of about 3.2 g/cm³. The channel's two faces have 14 Ga–O, 12 N–Al, 3 N–H and 1 Ga–H bonds. The film has just enough oxygen to close every shell. The learned potentials NEP89 and PET-MAD melted the film and cooled it over about 110 ps, with restraints that kept the faces' chosen bonds, the layers and a small dipole, and hindered its crystallising. It was chosen from several such quenches for a clean gap and a weak field in the channel, in r²SCAN. r²SCAN made and undid 24 defects in it, to let it settle, and relaxed its atoms and its period. A real interface has many local structures, and this is only one model. The disorder of so small a cell leaves a built-in field of about 0.9 V/nm in the film, in HSE06, which shifts its levels with depth. The Al₂O₃ has partly ordered, following the crystal, with its O in five planes, so it is no true glass, though its band edges are taken as the glass's.", "method": "Plane-wave PAW DFT in our DFT code, with waves that fade out about a cutoff of 510 eV and end at 561, the one k-point (¼, ¼, ¼) and 0.01 eV of Gaussian smearing. A model of springs sketched routes for this step, with its possible partners and the sides from which they meet. A learned potential followed those, and proposed 4 routes. The meta-GGA r²SCAN took a single point at each one's top, and relaxed the ends of the lowest 3, with all atoms free in a fixed lattice. It ran a climbing-image nudged elastic band of five inner images on 1 of them. The screened hybrid HSE06 then relaxed that route's ends and band again. The values in the double range-separated hybrid HISS are single points on HSE06's structures. A charge's periodic images are removed by this study's own solution of Komsa and Pasquarello's model for layered dielectrics. A band edge is the bulk's in the same functional, lined up by the potential in its layer. Every functional's start, top and end were solved with a search for lower electronic states. This is one step at one site of one model, and another mechanism can be lower. The energies have no vibrations, tunnelling or temperature.", "known_errors": "Against 10 measured activation energies of H₂'s reaction with dangling bonds and of the H's loss, with zero-point terms, HSE06 was 0.35 eV off on average (16% of their size). That missed our marks, but beat predicting no change between like cases. The others' mean misses were: HISS 0.36 eV (17%), r²SCAN 0.39 eV (18%). At the Si and Ge of a channel, its barriers counted from H₂ in the gas were on average 0.33 eV too low (21%), and its energies to free an H atom 0.48 eV too high (18%). Some of the measured barriers count from H₂ dissolved in the oxide, which could move that first error by 0.1 eV (6%) either way. Those are all in Si, SiGe, SiC or SiO₂, and no other material's, passivant's or step's energy was checked. In 162 cases drawn at random, a wider search from another seed found a top over 0.1 eV lower in r²SCAN for 11, by up to 1.05 eV (65% of its barrier). In 124 cases, VASP's r²SCAN barrier on the same structures differed by 0.01 eV on average (0.9%).", "conventions": "The reaction energy is the end's less the start's. Each is this route's own local minimum, with the reactants or the products side by side, and their lowest form can lie well under it. Atoms keep their numbers in the clean stack, but for added ones and the site's own H, which follow those, and z runs across the layers. Each near atom is given in one periodic image, so a bond may cross the cell's edge. An IAO charge is an atom's charge in our DFT code's intrinsic atomic orbitals. This thin cell's gap is wider than the bulk's, so it can hold a carrier on atoms that it would leave in a thick layer.", "bonds_in_HSE06": {"broken": ["N11–Al251", "Al183–H286", "Al208–H286"], "formed": ["N11–H286", "Al183–Al208"]}, "barrier_eV": {"HSE06": 2.16, "HISS": 2.41, "r²SCAN": 2.19}, "reverse_barrier_eV": {"HSE06": 0.85, "HISS": 1.09, "r²SCAN": 0.69}, "reaction_energy_eV": {"HSE06": 1.31, "HISS": 1.32, "r²SCAN": 1.5}, "agreement_of_the_functionals": {"spread_of_the_barrier": "0.25 eV, or 12% of HSE06's barrier", "all_give_the_reaction_energy_one_sign": true}, "paths": {"HSE06": {"distance_along_it_angstrom": [0.0, 0.05, 0.86, 1.63, 2.3, 2.92, 3.09], "uncorrected_energy_eV": [0.0, 0.0, 0.63, 2.15, 1.52, 1.3, 1.3], "lengths_angstrom": {"N11–Al251": [2.07, 2.07, 2.17, 2.27, 2.7, 3.07, 3.08], "N11–H286": [2.93, 2.92, 2.24, 1.39, 1.05, 1.02, 1.02], "Al183–Al208": [3.16, 3.16, 3.05, 2.9, 2.78, 2.75, 2.74], "Al183–H286": [1.8, 1.8, 1.9, 2.27, 2.65, 2.94, 2.94], "Al208–H286": [1.68, 1.68, 1.82, 2.23, 2.64, 2.98, 2.98], "Al251–H286": [2.78, 2.78, 2.34, 2.1, 2.19, 2.26, 2.27]}}, "r²SCAN": {"distance_along_it_angstrom": [0.0, 0.58, 1.29, 2.0, 2.42, 2.87, 3.28], "uncorrected_energy_eV": [0.0, 0.04, 0.82, 2.18, 1.84, 1.56, 1.48], "lengths_angstrom": {"N11–Al251": [2.06, 2.08, 2.2, 2.29, 2.5, 2.86, 3.07], "N11–H286": [2.93, 2.78, 2.16, 1.37, 1.09, 1.04, 1.02], "Al183–Al208": [3.15, 3.13, 3.03, 2.89, 2.8, 2.76, 2.74], "Al183–H286": [1.79, 1.79, 1.93, 2.29, 2.53, 2.76, 2.93], "Al208–H286": [1.67, 1.69, 1.87, 2.25, 2.52, 2.76, 2.96], "Al251–H286": [2.78, 2.66, 2.26, 2.07, 2.12, 2.2, 2.25]}}}, "hydrogen's_vibrations_in_r²SCAN": {"moving_atoms_with_all_others_held": ["H286"], "harmonic_modes_per_cm": {"start": [787, 1016, 1714], "top": ["1273i", 1032, 1197], "end": [853, 936, 3233]}, "zero_point_energy_to_add_eV": {"barrier": {"H": -0.08, "D": -0.057}, "reverse_barrier": {"H": -0.173, "D": -0.123}, "reaction_energy": {"H": 0.093, "D": 0.066}}}, "rates": {"about": "Estimates as (kT/h) exp(−barrier/kT), with any zero-point term above, and with no entropy or tunnelling. They are for atoms that already lie as at that end, so the supply of a reactant isn't in them. A barrier under 0.15 eV has none, nor has a path with no top between its ends, or an end that is held or that lies over a dip. The isotope ratio is from the harmonic partition functions of the modes above. An error of 0.1 eV is a factor of 18 at 125 °C, and of 6 at 400 °C.", "forward at 125 °C": {"log10_per_second": {"HSE06": -13.4, "HISS": -16.6, "r²SCAN": -13.8}, "spread_in_decades": 3.2, "rate_over_that_with_D_for_every_moving_H": 2.1}, "forward at 400 °C": {"log10_per_second": {"HSE06": -2.4, "HISS": -4.3, "r²SCAN": -2.7}, "spread_in_decades": 1.9, "rate_over_that_with_D_for_every_moving_H": 1.7}, "reverse at 125 °C": {"log10_per_second": {"HSE06": 4.3, "HISS": 1.3, "r²SCAN": 6.4}, "spread_in_decades": 5.1, "rate_over_that_with_D_for_every_moving_H": 4.6}, "reverse at 400 °C": {"log10_per_second": {"HSE06": 8.1, "HISS": 6.3, "r²SCAN": 9.3}, "spread_in_decades": 3.0, "rate_over_that_with_D_for_every_moving_H": 2.6}}, "electrons_in_HSE06": {"gap of GaN, eV": 3.21, "start": {"iao_charges": {"H286": -0.23, "Al208": 1.17, "Al183": 1.2, "Al251": 1.25, "N11": -0.86}, "localised orbitals over the valence edge of GaN": [{"eV": 4.76, "spin": "both", "filling": 0.0, "largest_shares": {"H286": 0.12, "Al183": 0.12, "Al208": 0.06, "N12": 0.03}}]}, "top": {"iao_charges": {"H286": 0.13, "Al208": 0.94, "Al183": 1.0, "Al251": 1.26, "N11": -0.84}, "localised orbitals over the valence edge of GaN": [{"eV": 0.34, "spin": "both", "filling": 1.0, "largest_shares": {"H286": 0.18, "Al208": 0.15, "N11": 0.14, "Al183": 0.11}}, {"eV": 4.11, "spin": "both", "filling": 0.0, "largest_shares": {"Al208": 0.1, "H286": 0.08, "N11": 0.05, "Al183": 0.04}}]}, "end": {"iao_charges": {"H286": 0.26, "Al208": 0.82, "Al183": 0.9, "Al251": 1.31, "N11": -0.8}, "localised orbitals over the valence edge of GaN": [{"eV": 0.72, "spin": "both", "filling": 1.0, "largest_shares": {"Al208": 0.28, "Al183": 0.22, "N12": 0.07, "H286": 0.07}}, {"eV": 4.26, "spin": "both", "filling": 0.0, "largest_shares": {"H286": 0.07, "Al251": 0.05, "Al208": 0.05, "Al183": 0.03}}]}}, "ends_in_HSE06": {"start": [{"atom": "H286", "bonds_angstrom": {"Al208": 1.675, "Al183": 1.798}, "bond_angles_degrees": [131.3]}, {"atom": "Al208", "bonds_angstrom": {"H286": 1.675, "O264": 1.756, "O269": 1.8, "N14": 1.815}, "bond_angles_degrees": [105.2, 105.4, 106.9, 109.5, 109.6, 119.2]}, {"atom": "Al183", "bonds_angstrom": {"H286": 1.798, "O216": 1.8, "O270": 1.841, "N12": 1.9, "O184": 1.914}}, {"atom": "Al251", "bonds_angstrom": {"O198": 1.822, "O285": 1.835, "O250": 1.885, "O219": 1.943, "N11": 2.065}}, {"atom": "N11", "bonds_angstrom": {"Ga29": 1.973, "Ga25": 1.983, "Ga26": 1.988, "Al251": 2.065}, "bond_angles_degrees": [96.7, 103.3, 103.5, 107.1, 121.0, 122.6]}], "end": [{"atom": "H286", "bonds_angstrom": {"N11": 1.017}}, {"atom": "Al208", "bonds_angstrom": {"O264": 1.81, "N14": 1.872, "O269": 1.897, "Al183": 2.736}, "bond_angles_degrees": [97.6, 100.1, 100.7, 102.6, 108.9, 140.7]}, {"atom": "Al183", "bonds_angstrom": {"O216": 1.855, "O270": 1.926, "N12": 1.968, "O184": 1.979, "Al208": 2.736}}, {"atom": "Al251", "bonds_angstrom": {"O250": 1.741, "O285": 1.768, "O198": 1.782, "O219": 1.842}, "bond_angles_degrees": [87.2, 87.5, 98.8, 113.0, 122.0, 145.2]}, {"atom": "N11", "bonds_angstrom": {"H286": 1.017, "Ga29": 1.954, "Ga25": 1.956, "Ga26": 1.964}, "bond_angles_degrees": [96.7, 101.1, 111.9, 113.3, 115.9, 116.0]}]}, "near_atoms_in_HSE06_angstrom": {"start": {"H286": [0.32, 1.04, -0.98], "N11": [-0.25, -1.11, 0.94], "Al251": [-0.32, -1.67, -1.04], "Al208": [1.89, 1.4, -0.52], "Al183": [-1.22, 1.94, -0.75], "Ga26": [-1.56, 0.14, 1.75], "Ga29": [1.46, -0.59, 1.79], "N12": [-1.15, 1.96, 1.15], "N14": [1.91, 1.25, 1.29], "O198": [-2.12, -1.38, -1.11], "O285": [1.35, -2.43, -1.07], "O250": [-0.26, -1.05, -2.82], "O264": [2.97, 0.14, -1.09], "Ga25": [-0.76, -2.87, 1.7], "O184": [-1.27, 1.86, -2.66], "O216": [-0.58, 3.6, -1.03], "O219": [-0.87, -3.52, -1.23], "O269": [2.26, 3.11, -0.91], "N44": [1.49, -0.57, 3.74], "O237": [1.87, 1.01, -3.6], "Al179": [0.71, -4.08, -0.7], "Al202": [-2.63, -3.18, -1.07], "N10": [0.64, -4.14, 1.16], "Al257": [-1.93, -1.56, -3.43], "Ga56": [-0.28, -1.08, 4.38], "N40": [-0.72, -2.85, 3.68]}, "top, those over 0.1 Å from the start": {"H286": [0.0, 0.0, 0.0], "N11": [-0.22, -0.98, 0.95], "Al251": [-0.32, -1.69, -1.2], "Al208": [1.72, 1.31, -0.52], "Al183": [-1.13, 1.83, -0.73], "O250": [-0.28, -1.08, -2.92]}, "end, those over 0.1 Å from the start": {"H286": [-0.24, -0.77, 0.39], "N11": [-0.26, -1.03, 1.38], "Al251": [-0.34, -1.87, -1.59], "Al208": [1.65, 1.33, -0.54], "Al183": [-1.03, 1.83, -0.74], "Ga26": [-1.64, 0.26, 1.93], "Ga29": [1.54, -0.52, 1.94], "O198": [-1.97, -1.39, -1.04], "O250": [-0.34, -1.08, -3.14], "O219": [-0.88, -3.62, -1.38], "N44": [1.51, -0.54, 3.85], "Al257": [-2.03, -1.54, -3.68]}}, "run_times": ["r²SCAN relaxation in our DFT code (285 atoms): 92 s on 16 vCPUs (AMD EPYC).", "r²SCAN single point with a search for lower states in our DFT code, 4 runs (285 atoms): 141 to 520 s each on 16 vCPUs (AMD EPYC, AMD EPYC 9755).", "sketches of the reaction's routes from a model of springs: 4 s on 2 vCPUs (AMD EPYC).", "searches for saddles and their ends with a learned potential, and not DFT (285 atoms): 47 s on one shared H100.", "r²SCAN single point in our DFT code, 4 runs (285 atoms): 43 to 118 s each on 16 vCPUs (AMD EPYC, Intel Xeon).", "r²SCAN relaxation of a reaction's end in our DFT code, 6 runs (285 atoms): 102 to 421 s each on 16 vCPUs (Intel Xeon).", "r²SCAN elastic band in our DFT code (285 atoms): 1,350 s on 16 vCPUs (Intel Xeon).", "HSE06 relaxation in our DFT code (285 atoms): 342 s on 16 vCPUs (AMD EPYC).", "HSE06 single point with a search for lower states in our DFT code (285 atoms): 611 s on 32 vCPUs (AMD EPYC).", "HSE06 relaxation of a reaction's end in our DFT code, 2 runs (285 atoms): 13 to 18 s each on one H100.", "HSE06 elastic band in our DFT code (285 atoms): 101 s on one H100.", "HSE06 single point with a search for lower states in our DFT code, 3 runs (285 atoms): 40 to 46 s each on one H100.", "HISS single point with a search for lower states in our DFT code, 3 runs (285 atoms): 55 to 70 s each on one H100.", "HISS single point with a search for lower states in our DFT code (285 atoms): 607 s on 32 vCPUs (AMD EPYC).", "r²SCAN displacements of hydrogen in our DFT code, 3 runs (285 atoms): 156 to 570 s each on 16 vCPUs (AMD EPYC, Intel Xeon)."]}